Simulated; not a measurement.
{"formula": "K2LaBiTe4", "space_group": "P2/m", "property": "effective masses", "method": {"name": "r²SCAN+rVV10 without spin–orbit coupling or phonons, as the bare bands' conductivity masses, averaged over each edge's carriers at 300 K", "program": "The DFT code and BoltzTraP2 26.3.1", "known_error": "Without spin–orbit coupling, masses in compounds of Tl, Pb, Bi, Po or At can be far off, and in our tests on two lead chalcogenides were about four times the measured ones or more."}, "notes": ["A carrier's mass is the harmonic mean over directions.", "The distance to the next band is the least at one k-point, among the states within 0.1 eV of the edge.", "Spin–orbit coupling on its heavy atoms can change the masses markedly.", "Coordinates of k are in the reciprocal axes of the conventional cell.", "The remaining notes are on the crystal's structure and ground state.", "Without spin–orbit coupling, the gap in r²SCAN+rVV10 of a compound of Pb, Bi or Po can be far wider than the real one, as it is in PbTe and Bi₂Te₃.", "With spin–orbit coupling a gap in r²SCAN+rVV10 is usually too narrow, so it needn't be nearer the real one than the gap without."], "structure": {"cell": {"a": 8.001, "b": 4.612, "c": 8.545, "beta": 108.18}, "sites": [["K", "1a", 0, 0, 0], ["K", "1e", 0.5, 0.5, 0], ["La", "1f", 0, 0.5, 0.5], ["Bi", "1g", 0.5, 0, 0.5], ["Te", "2m", 0.2456, 0, 0.7196], ["Te", "2n", 0.267, 0.5, 0.2833]], "relaxed_in": "r²SCAN+rVV10", "starting_structure": "a calculated one from the Alexandria database"}, "values": {"electron_mass_mₑ": 0.31, "electron_masses_by_direction_mₑ": {"along b": 0.16, "at 7° from a": 0.41, "at 7° from the normal to the ab plane": 0.89}, "electron_density_of_states_mass_mₑ": 0.52, "effective_density_of_conduction_states_at_300_K_per_cm3": 9.4e+18, "conduction_bottom_at": "zone-boundary point k = (0, 0, 0.5)", "distance_to_the_next_conduction_band_eV": 0.6, "hole_mass_mₑ": 0.92, "hole_masses_by_direction_mₑ": {"along b": 0.43, "at 5° from the normal to the bc plane": 1.5, "at 5° from c": 3.5}, "hole_density_of_states_mass_mₑ": 1.2, "effective_density_of_valence_states_at_300_K_per_cm3": 3.5e+19, "valence_top_at": "Γ", "distance_to_the_next_valence_band_eV": 0.01}, "ground_state": {"method": "r²SCAN+rVV10", "program": "dft", "energy_above_hull_meV_per_atom": 11, "magnetic_order": "none"}, "run_times": {"this_property": ["r²SCAN+rVV10 single point with band energies (8 atoms, 32 k-points, bands at 52 k-points): 20 s on 4 vCPUs (Intel Xeon).", "r²SCAN+rVV10 single point with band energies, 5 runs (8 atoms, 32 k-points): from 12 s (bands at 256 k-points) to 30 s (bands at 320 k-points) on 16 vCPUs (Intel Xeon), summing to 96 s.", "BoltzTraP2, band interpolation and Boltzmann transport (8 atoms, 6 bands, 798 irreducible k-points): 26 s on 4 vCPUs (AMD EPYC).", "Together these used 29 vCPU-minutes."]}}